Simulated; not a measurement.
{"formula": "Sr3Mg2Cu2As4", "space_group": "P-3m1", "property": "point defect", "of": {"defect": "Al on Mg's site"}, "method": {"name": "r²SCAN supercell at one k-point, searched from several starting structures in PBEsol, corrected for its size, and set against HSE06's band edges", "program": "VASP 6.6.1, with our DFT code for the band edges and the permittivity, and pydefect 0.10.1 for the correction"}, "notes": ["Charges from +1 to −1 were calculated, in a supercell of 77 atoms whose images lie 11.4 Å apart. There, at one mean-value k-point, away from Γ, VASP relaxed eleven defect structures with PBEsol, and then, with r²SCAN, the best at each charge that the defect held. A relaxation stops, often at its first step in the second functional, once it is predicted to gain under 4 meV more in the first or 8 meV in the second, and that gain is counted. One that runs out of steps may have up to 50 meV left. The size correction (after Kumagai and Oba) uses a static permittivity of 15.8 to 16.1 by axis.", "Only the nearest neighbours are listed, so longer bonds may be left out."], "structure": {"cell": {"a": 4.317, "c": 15.979}, "sites": [["Sr", "1a", 0, 0, 0], ["Sr", "2c", 0, 0, 0.265], ["Mg", "2d", "1/3", "2/3", 0.4405], ["Cu", "2d", "1/3", "2/3", 0.867], ["As", "2d", "1/3", "2/3", 0.1325], ["As", "2d", "1/3", "2/3", 0.6113]], "relaxed_in": "r²SCAN", "starting_structure": "a calculated one from the Alexandria database"}, "values": {"host_band_gap_eV": 1.0, "stable_charges": [1, 0], "transition_levels": [{"charges": "+1/0", "above_valence_band_eV": 0.96, "below_conduction_band_eV": 0.04, "kind": "shallow donor"}], "formation_energy_with_fermi_level_at_valence_band_top_eV": {"+1": 0.06, "0": 1.02, "-1": 2.38}, "formation_energy_with_fermi_level_in_mid_gap_eV": 0.55, "growth_for_these_energies": {"favours_the_defect": "most", "chemical_potentials_from_elements_at_0_K_eV": {"Al": -0.79, "Mg": -1.26}, "in_equilibrium_with": ["the phases into which the crystal would decompose, in its place", "solid SrCuAs from the Materials Project", "solid SrMg₂As₂ from the Materials Project", "solid AlAs from the Materials Project", "solid Cu₁₀Al₃ (structure by analogy)", "solid Sr₃Al₂As₄ from the Materials Project"]}}, "ground_state": {"method": "r²SCAN", "program": "our DFT code", "energy_above_hull_meV_per_atom": 7, "magnetic_order": "none"}, "notes_on_the_results": {"notes": ["Aligned by the mean electrostatic potential, HSE06's valence-band top lies 0.31 eV below r²SCAN's, and its conduction-band bottom 0.11 eV above r²SCAN's, whose gap is 0.58 eV with the supercell's settings. Unless it is said below, a deep level stays put while those edges move, so its depth changes by that edge's shift.", "The level (+1/0) is shallow: no deeper state of its electron was found by a search that began in PBEsol, and a hydrogen-like model with a calculated band mass of 0.66 free-electron masses binds it by roughly 0.035 eV. No negative state was found to be stable in the gap (though the crossing (+1/−1) lies only 0.16 eV inside the conduction band).", "At a charge of +1, it has 4 As at 2.51 to 2.55 Å and 3 Mg at 3.15 Å, where Mg had 4 As at 2.63 to 2.73 Å and 3 Mg at 3.14 Å.", "At a charge of −1 it or the atoms near it can rearrange, but the best such structure that was found misses being stable by 0.36 eV where it comes nearest: it has 3 As at 2.53 Å and 3 Mg at 2.99 Å, where Mg had 4 As at 2.63 to 2.73 Å and 3 Mg at 3.14 Å (of which 1 As is now 3.63 Å away), and one As atom has moved 0.8 Å away from the defect's site.", "These energies put the crystal 7 meV per atom above its competing phases of other formulas, which is within the functional's error, so it is taken as level with them, which narrows the chemical potentials' range or fixes them.", "At a charge of −1 the extra electrons spread widely from each of the search's usual starting structures that settled in PBEsol, whose conduction band lies too low. So four distorted starting structures were relaxed again at a k-point where that band lies 0.23 eV higher. The lowest structure that kept those electrons localised was relaxed in r²SCAN at the usual k-point, and kept them there too.", "The remaining notes are on the crystal's structure and ground state.", "At its size, the gap in r²SCAN is typically 20 to 40% too narrow, by our tests, and can be under half the real one."], "on_the_method": {"known_error": "Twenty donors' levels were 0.15 eV from measured ones on average, but the seven deeper than 0.1 eV were 0.4 off and the worst 1.4; formation energies were 0.5 eV off for Schottky and Frenkel pairs, nearly all in halides, and a like calculation of neutral oxygen vacancies was 0.8 eV off."}}, "run_times": {"this_property": ["Our DFT code, r²SCAN single point (11 atoms, 54 k-points): 9 s on 4 vCPUs (AMD EPYC).", "Our DFT code, HSE06 single point with band energies, 2 runs (11 atoms, 98 k-points, bands at 1 k-point): 71 to 73 s each on 16 vCPUs (AMD EPYC).", "Our DFT code, r²SCAN single point with band energies (11 atoms, 98 k-points, bands at 4 k-points): 9 s on 4 vCPUs (AMD EPYC).", "Our DFT code, r²SCAN DFPT Γ-point phonons, permittivity and Born charges with their ground state (11 atoms, 98 k-points, 242-point k-mesh for the density and further k-points of its own for the field's response): 2.4 min on 16 vCPUs (AMD EPYC).", "pydefect, finite-size charge corrections, 11 runs: 2 to 4 s each on 4 vCPUs (AMD EPYC), summing to 27 s.", "Its runs, timed or not, include those on the perfect crystal, and any on an element, but not those behind its hull of competing phases."]}}